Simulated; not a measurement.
{"formula": "La3ScIn2", "space_group": "Cmmm", "property": "altermagnetism and spin splitting", "method": {"name": "r²SCAN", "program": "dft", "known_error": "Its classing of a given order agreed with a second analysis for all 137 antiferromagnets in our tests, so it is as sure as the calculated order and structure."}, "notes": ["In the calculated order, spins are opposed in all of the Sc–Sc pairs at 4.58 Å and in none at 5.04 Å. The real crystal's pattern can be another."], "caution": "The crystal's structure or ground state is in some doubt; see the notes after the results.", "structure": {"cell": {"a": 5.04, "b": 15.984, "c": 4.58}, "sites": [["La", "2a", 0, 0, 0], ["La", "4i", 0, 0.3199, 0], ["Sc", "2c", 0.5, 0, 0.5], ["In", "4j", 0, 0.1462, 0.5]], "relaxed_in": "r²SCAN", "starting_structure": "a calculated one from the Alexandria database"}, "values": {"is_altermagnet": false, "largest_spin_moment_within_a_sphere_μB": 0.3}, "ground_state": {"method": "r²SCAN", "program": "dft", "energy_above_hull_meV_per_atom": 71, "magnetic_order": "antiferromagnetic"}, "notes_on_the_results": {"notes": ["It isn't an altermagnet, since a translation takes one spin's atoms to the other's, which makes the two spins' bands the same at every k-point. None of the orders that were searched is one.", "The remaining notes are on the crystal's structure and ground state.", "DFT often gives a metal weak moments that the real one lacks, so this one's may not be real."]}}